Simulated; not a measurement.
{"material": "amorphous SiO₂/largely crystalline HfO₂ with an oxide layer of 75% Al and 25% Pb", "family": "dipole layers between amorphous silica and largely crystalline hafnia", "design": {"dopant": "Pb", "codopant": "Al", "share": 75}, "added_cations_1e14_per_cm2": {"Al": 5.44, "Pb": 1.81}, "method": "Learned potentials made this structure. NEP89 quenched the two films, and PET-MAD relaxed them, and then, with every mass set to 25 u, melted the middle of the stack at 5000 K, held it at 3200 K for 4.5 ps, cooled it to 1400 K in 9 ps and then to 100 K, and relaxed it. r²SCAN at 500 eV (PAW, Γ point, dipole correction) then relaxed it for up to 12 steps, towards 0.12 eV/Å. Atoms tagged 0 stayed where the potentials put them, and those tagged 2 moved as one body. The undoped stacks' and crystalline oxides' values were calculated beforehand in the DFT code, with the same PAW files. A threshold shift is the vacuum step of a blank, which is the same stack with a layer of HfO₂, less this stack's.", "check_against_measurements": "This method missed its check: for six elements, differences between mean shifts were 0.32 V off, where 0.25 was allowed and predicting no change gives 0.44. That supports a large change's direction, and not its size. The other quantities are unchecked. Measured with Al alone, in other stacks: +40 mV for each 10¹⁴/cm² (Suarez-Segovia et al., IEEE Electron Device Letters), and +0.12 V for 0.56 nm of its oxide (Zheng et al., IEEE Transactions on Electron Devices, 2022). No measured shift was compared for Pb.", "limits": "There is no silicon channel, gate metal or fixed charge, and the layer was put at the interface by hand. The potentials have no explicit long-range electrostatics. PET-MAD's energies favour large dipoles more than r²SCAN's do, so it probably exaggerates differences between layers. The slab's free faces can set its gap. The melt's height is fixed by an assumed volume for each oxide, which the added thickness mostly repeats.", "note": "This is one small glass. Its step scatters from glass to glass by 0.6 to 1.2 V, depending on the layer, so only the mean of many is a prediction. A state's shares are as the DFT code divides it among the atoms, and another division would give other shares.", "zero_of_the_shifts": "The blank only adds HfO₂ to HfO₂, which should shift nothing, yet its vacuum step lies 0.26 ± 0.05 V from that of the stack with no layer, for an unknown cause. So the zero of these shifts is unsure by about that much, and those from the blank were mostly more negative than the measured ones. This layer's mean shift is negative from the blank and positive from the stack with no layer, so the calculation doesn't show which way it moves a threshold.", "threshold_shift_of_all_cells_V": {"mean": -0.208, "standard_error": 0.081, "cells": 128, "mean_from_the_stack_with_no_layer": 0.057}, "r2SCAN": {"vacuum_step_hafnia_less_silica_eV": -2.747, "slab_gap_eV": 3.458, "highest_filled_state_shares": {"O": 0.95, "Si": 0.04, "Hf": 0.0, "Al": 0.0, "Pb": 0.0}, "lowest_empty_state_shares": {"O": 0.4, "Si": 0.0, "Hf": 0.6, "Al": 0.0, "Pb": 0.0}, "threshold_shift_V": 1.222, "largest_force_left_eV_per_angstrom": 0.117, "dopants": {"Al": {"effective_coordination_number": 4.36, "oxygen_bond_angstrom": 1.804, "share_of_its_oxygens_on_Si": 0.18, "share_of_its_oxygens_on_Hf": 0.77}, "Pb": {"effective_coordination_number": 3.46, "oxygen_bond_angstrom": 2.326, "share_of_its_oxygens_on_Si": 0.38, "share_of_its_oxygens_on_Hf": 0.5}}, "Si_O_Si_bridges": 46, "oxygens_on_one_Si": 6, "O_O_bonds": 0}, "structure_from_the_learned_potentials": {"cell_angstrom": [10.5, 10.5, 29.0], "elements": "O Si Si O O O Si O O O O Si O Si Si O Si Si O O O Si Si O O O O O O O O O Si O O O Si Si O O O Si O O O O Si O Si O Si O O O O Si O O Si Si O O Si Si O O Si O Si O O O Hf O O Hf O O Hf O O O Hf Hf Hf O O Hf O O Hf O O Hf O O O Hf O O O O O O Hf Hf O O O O O O O O O O O Hf Hf O O O O O O Hf Hf O O Hf O O Hf Hf Hf O O O O Hf O Hf Hf Hf Al O O O Al Al O Pb O Pb Al O O O Al Al O O O", "tags": "1101111001111010111110111011011110010100000000110000011001111100100100001221221122211221221112221111111221112112122212211121221222112222211112211111111111111111111", "positions_angstrom": [[1.527, 2.69, 9.883], [1.859, 7.975, 9.47], [0.545, 3.571, 9.001], [1.264, 1.81, 12.505], [10.113, 4.311, 10.13], [8.674, 5.005, 12.204], [4.775, 1.802, 12.158], [4.433, 6.752, 5.414], [5.133, 9.379, 5.91], [7.363, 9.642, 9.82], [4.867, 5.505, 9.663], [8.7, 4.949, 10.592], [9.486, 1.016, 13.469], [8.955, 9.348, 7.051], [6.671, 2.174, 14.537], [5.259, 4.156, 5.47], [1.166, 8.288, 12.226], [9.339, 10.306, 12.394], [2.757, 8.922, 12.326], [5.657, 1.6, 10.814], [10.29, 3.517, 13.791], [8.358, 6.497, 8.304], [3.554, 9.843, 11.055], [7.763, 3.043, 13.709], [3.511, 2.734, 11.707], [4.256, 7.725, 7.852], [8.734, 6.466, 9.9], [1.106, 7.053, 13.219], [6.817, 6.023, 8.228], [6.72, 2.798, 16.045], [0.192, 9.461, 12.694], [8.02, 9.461, 12.606], [6.094, 0.417, 9.637], [9.848, 2.943, 8.027], [9.446, 10.3, 8.265], [5.381, 2.404, 13.527], [4.066, 5.213, 5.848], [2.174, 1.98, 11.178], [5.896, 3.523, 7.88], [5.955, 1.586, 5.955], [10.474, 4.151, 5.738], [6.244, 3.152, 6.335], [1.408, 8.662, 8.088], [2.59, 8.597, 5.847], [10.284, 9.016, 6.125], [8.441, 7.936, 7.625], [8.83, 4.237, 13.641], [9.48, 0.424, 10.865], [6.064, 0.06, 6.569], [7.864, 3.404, 6.148], [1.165, 8.214, 6.555], [2.559, 4.74, 5.401], [1.379, 4.453, 7.904], [7.474, 1.378, 9.193], [2.571, 0.541, 10.573], [1.242, 4.994, 6.352], [0.971, 6.608, 6.384], [2.398, 6.455, 9.28], [0.252, 1.97, 13.753], [8.574, 0.253, 9.541], [4.125, 0.3, 12.561], [7.291, 4.3, 10.047], [9.262, 3.897, 6.812], [3.867, 6.323, 8.641], [3.159, 8.726, 9.945], [5.434, 0.229, 8.068], [4.122, 8.143, 6.253], [0.793, 7.958, 10.682], [6.134, 4.733, 8.942], [9.126, 5.378, 7.454], [7.634, 10.082, 6.412], [3.843, 5.244, 7.447], [0.172, 2.738, 17.763], [5.572, 7.767, 21.783], [5.57, 10.49, 21.589], [2.071, 0.135, 16.111], [9.071, 7.766, 21.781], [7.323, 5.281, 23.544], [0.248, 7.756, 18.259], [7.278, 3.738, 19.6], [9.074, 10.49, 21.59], [0.321, 2.84, 23.594], [9.071, 3.988, 23.171], [8.971, 4.92, 19.47], [7.19, 2.324, 17.902], [3.82, 5.281, 23.544], [9.069, 2.516, 21.781], [5.761, 9.725, 15.846], [3.82, 8.089, 23.596], [7.321, 2.839, 23.599], [9.254, 10.479, 19.458], [0.371, 1.213, 19.876], [2.579, 3.926, 17.736], [9.073, 9.237, 23.173], [0.322, 8.089, 23.596], [0.322, 0.032, 23.546], [0.427, 4.403, 16.452], [2.089, 5.155, 19.532], [5.14, 9.774, 10.557], [6.036, 8.525, 19.146], [8.872, 8.77, 18.424], [7.332, 0.888, 19.831], [1.889, 6.434, 17.966], [0.32, 5.282, 23.544], [2.072, 3.987, 23.171], [7.336, 7.445, 18.068], [3.841, 6.464, 19.872], [5.268, 3.022, 18.306], [7.321, 0.03, 23.546], [3.804, 1.202, 19.854], [7.463, 6.309, 19.92], [9.073, 5.241, 21.587], [3.646, 3.88, 19.957], [2.072, 10.49, 21.589], [5.572, 5.241, 21.588], [5.572, 2.516, 21.784], [0.189, 7.155, 16.07], [5.572, 3.988, 23.171], [7.321, 6.652, 22.07], [5.002, 8.623, 14.226], [3.657, 9.196, 19.322], [0.241, 6.412, 19.912], [2.072, 2.515, 21.781], [9.226, 1.207, 17.837], [3.822, 2.84, 23.597], [3.821, 1.401, 22.072], [5.496, 4.758, 19.521], [7.322, 8.089, 23.598], [2.07, 5.241, 21.588], [2.072, 9.237, 23.172], [0.382, 3.893, 19.375], [5.616, 6.132, 18.022], [0.32, 6.651, 22.07], [5.572, 9.237, 23.173], [0.32, 1.401, 22.071], [2.071, 7.767, 21.78], [3.821, 0.031, 23.547], [1.38, 9.414, 17.57], [2.668, 6.088, 15.343], [2.009, 10.365, 19.415], [3.879, 0.248, 15.35], [7.32, 1.401, 22.072], [3.821, 6.652, 22.07], [5.441, 10.396, 19.451], [1.499, 7.354, 14.879], [0.909, 1.524, 15.221], [0.422, 9.134, 19.808], [8.868, 3.637, 17.766], [9.691, 5.665, 16.153], [4.413, 7.682, 18.596], [2.112, 9.028, 14.849], [5.006, 6.596, 15.407], [7.01, 8.195, 16.287], [6.714, 8.195, 11.484], [1.999, 5.197, 16.654], [6.767, 0.576, 14.794], [5.985, 0.448, 17.603], [2.228, 1.394, 17.858], [3.592, 9.606, 13.866], [3.554, 2.619, 18.632], [4.386, 8.231, 16.9], [9.074, 6.219, 17.782], [8.673, 5.311, 14.831]]}, "structure_after_r2SCAN": {"cell_angstrom": [10.5, 10.5, 29.0], "elements": "O Si Si O O O Si O O O O Si O Si Si O Si Si O O O Si Si O O O O O O O O O Si O O O Si Si O O O Si O O O O Si O Si O Si O O O O Si O O Si Si O O Si Si O O Si O Si O O O Hf O O Hf O O Hf O O O Hf Hf Hf O O Hf O O Hf O O Hf O O O Hf O O O O O O Hf Hf O O O O O O O O O O O Hf Hf O O O O O O Hf Hf O O Hf O O Hf Hf Hf O O O O Hf O Hf Hf Hf Al O O O Al Al O Pb O Pb Al O O O Al Al O O O", "tags": "1101111001111010111110111011011110010100000000110000011001111100100100001221221122211221221112221111111221112112122212211121221222112222211112211111111111111111111", "positions_angstrom": [[1.531, 2.72, 9.886], [1.902, 8.024, 9.461], [0.545, 3.571, 9.001], [1.401, 1.989, 12.556], [10.11, 4.314, 10.135], [8.697, 5.219, 12.158], [4.837, 1.943, 12.065], [4.433, 6.752, 5.414], [5.133, 9.379, 5.91], [7.409, 9.762, 9.853], [4.867, 5.503, 9.665], [8.715, 5.005, 10.563], [9.557, 1.24, 13.418], [8.955, 9.348, 7.051], [6.728, 2.398, 14.422], [5.259, 4.156, 5.47], [1.214, 8.487, 12.169], [9.431, 10.526, 12.336], [2.841, 9.029, 12.291], [5.723, 1.686, 10.743], [10.351, 3.762, 13.705], [8.358, 6.497, 8.304], [3.604, 9.926, 11.0], [7.834, 3.256, 13.622], [3.588, 2.872, 11.587], [4.256, 7.725, 7.852], [8.765, 6.51, 9.878], [1.052, 7.296, 13.202], [6.817, 6.023, 8.228], [6.738, 3.049, 15.916], [0.34, 9.759, 12.578], [8.171, 9.604, 12.595], [6.13, 0.478, 9.594], [9.848, 2.943, 8.027], [9.446, 10.3, 8.265], [5.45, 2.596, 13.408], [4.066, 5.213, 5.848], [2.238, 2.078, 11.167], [5.896, 3.523, 7.88], [5.955, 1.586, 5.955], [10.474, 4.151, 5.738], [6.244, 3.152, 6.335], [1.408, 8.662, 8.088], [2.59, 8.597, 5.847], [10.284, 9.016, 6.125], [8.441, 7.936, 7.625], [8.883, 4.466, 13.579], [9.491, 0.654, 10.811], [6.064, 0.06, 6.569], [7.864, 3.404, 6.148], [1.165, 8.214, 6.555], [2.559, 4.74, 5.401], [1.379, 4.453, 7.904], [7.48, 1.447, 9.072], [2.597, 0.624, 10.577], [1.242, 4.994, 6.352], [0.971, 6.608, 6.384], [2.421, 6.493, 9.324], [0.302, 2.214, 13.714], [8.597, 0.374, 9.493], [4.17, 0.474, 12.511], [7.303, 4.333, 10.058], [9.262, 3.897, 6.812], [3.867, 6.323, 8.641], [3.19, 8.817, 9.902], [5.434, 0.229, 8.068], [4.122, 8.143, 6.253], [0.82, 8.082, 10.658], [6.134, 4.733, 8.942], [9.126, 5.378, 7.454], [7.634, 10.082, 6.412], [3.843, 5.244, 7.447], [0.225, 3.001, 17.589], [5.642, 8.08, 21.633], [5.64, 10.803, 21.439], [2.154, 0.438, 16.004], [9.141, 8.079, 21.631], [7.393, 5.594, 23.394], [0.318, 8.057, 18.137], [7.358, 4.036, 19.461], [9.144, 10.803, 21.44], [0.391, 3.153, 23.444], [9.141, 4.301, 23.021], [9.048, 5.198, 19.325], [7.249, 2.61, 17.762], [3.89, 5.594, 23.394], [9.139, 2.829, 21.631], [5.852, 9.977, 15.731], [3.89, 8.402, 23.446], [7.391, 3.152, 23.45], [9.318, 10.775, 19.308], [0.43, 1.527, 19.714], [2.709, 4.256, 17.601], [9.143, 9.55, 23.023], [0.392, 8.402, 23.446], [0.392, 0.344, 23.397], [0.51, 4.708, 16.334], [2.16, 5.446, 19.383], [5.188, 9.851, 10.56], [6.109, 8.824, 19.024], [8.936, 9.06, 18.307], [7.402, 1.196, 19.693], [1.957, 6.737, 17.834], [0.39, 5.594, 23.394], [2.142, 4.3, 23.021], [7.41, 7.736, 17.942], [3.913, 6.776, 19.733], [5.348, 3.321, 18.183], [7.391, 0.343, 23.397], [3.881, 1.514, 19.721], [7.529, 6.599, 19.785], [9.143, 5.554, 21.437], [3.72, 4.181, 19.837], [2.142, 10.803, 21.44], [5.642, 5.554, 21.438], [5.642, 2.829, 21.634], [0.231, 7.458, 15.987], [5.642, 4.3, 23.021], [7.391, 6.965, 21.921], [5.086, 8.863, 14.134], [3.727, 9.507, 19.188], [0.313, 6.718, 19.779], [2.142, 2.828, 21.632], [9.28, 1.481, 17.682], [3.891, 3.153, 23.447], [3.891, 1.714, 21.922], [5.576, 5.06, 19.382], [7.392, 8.402, 23.448], [2.14, 5.554, 21.438], [2.142, 9.55, 23.022], [0.458, 4.196, 19.194], [5.689, 6.427, 17.889], [0.39, 6.964, 21.92], [5.642, 9.55, 23.023], [0.39, 1.714, 21.921], [2.141, 8.08, 21.63], [3.891, 0.344, 23.398], [1.451, 9.73, 17.451], [2.741, 6.412, 15.236], [2.082, 10.675, 19.276], [3.965, 0.498, 15.27], [7.39, 1.714, 21.923], [3.891, 6.965, 21.92], [5.509, 10.692, 19.312], [1.543, 7.653, 14.809], [0.908, 1.842, 15.232], [0.494, 9.447, 19.679], [8.935, 3.917, 17.609], [9.756, 5.948, 16.043], [4.492, 7.99, 18.471], [2.16, 9.32, 14.771], [5.089, 6.854, 15.294], [7.095, 8.442, 16.152], [6.831, 8.324, 11.518], [2.085, 5.492, 16.522], [6.867, 0.808, 14.681], [6.072, 0.732, 17.475], [2.329, 1.711, 17.736], [3.654, 9.818, 13.794], [3.637, 2.933, 18.499], [4.47, 8.531, 16.784], [9.131, 6.496, 17.662], [8.704, 5.536, 14.77]]}, "run_times": ["melt and quench of 2 cells with the learned potential PET-MAD, 64 runs (163 atoms): 2,264 to 5,360 s each on 4 vCPUs (AMD EPYC, Intel Xeon).", "r²SCAN relaxation, 128 runs (163 atoms): 98 to 851 s each on 16 vCPUs (AMD EPYC, Intel Xeon).", "HSE06 single point, 4 runs (163 atoms): 408 to 839 s each on 16 vCPUs (AMD EPYC, Intel Xeon)."]}